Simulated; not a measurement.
{"formula": "ZrMnIr2", "space_group": "P4/mmm", "property": "magnetic ground state among collinear orders", "method": {"name": "r²SCAN", "program": "dft", "known_error": "On metals of V to Ni other than oxides and halides in our tests, it told rightly whether a magnet has a net moment or is an antiferromagnet in 82 of 96, made strong magnets' net moments 14% too large on average, and gave moments to 13 of 22 that have no magnetic order. Its competing phases and elements may have used any of our builds. Put on one zero, their energies agreed within 0.13 meV per atom in nine of ten, but about one magnetic run in fifty ended in another state."}, "notes": ["The moments are spins alone, and a site's is that within a sphere whose radius is about 0.4 of its atom's shortest bond.", "The values with spin–orbit coupling rest on a further run, with no atom moved and the spins started along c. All the others leave it out.", "Plain r²SCAN's moments in the antiferromagnetic metals that we tested were about right where the measured ones are large, but 1 to 2 μB too high where those are about 2 μB or less. Plain r²SCAN also gives moments, small or large, to many metals that have no magnetic order."], "caution": "Some of these results are doubtful; see the notes after them.", "values": {"magnetic_order": "antiferromagnetic", "kind_of_order_is_decided_in_this_method": true, "net_moment_μB_per_formula_unit": 0.0, "site_moments_μB": {"Mn": [3.91, -3.91], "Ir": [0.17, -0.17, 0.0]}, "with_spin_orbit": {"sizes_of_spin_moments_μB": {"Mn": 3.91, "Ir": {"from": 0.0, "to": 0.19}}}, "without_it_on_the_same_k_points": {"sizes_of_spin_moments_μB": {"Mn": 3.92, "Ir": {"from": 0.0, "to": 0.19}}}, "list_of_orders": [{"order": "the ground state's order (spins opposed in none of the Mn–Mn pairs at 3.49 Å and half at 4.28 Å)", "energy_meV_per_magnetic_atom": -83}, {"order": "spins opposed in none of the Mn–Mn pairs at 3.49 Å and 3/4 at 4.28 Å", "energy_meV_per_magnetic_atom": -77}, {"order": "spins opposed in none of the Mn–Mn pairs at 3.49 Å and all at 4.28 Å", "energy_meV_per_magnetic_atom": -59}, {"order": "spins opposed in half of the Mn–Mn pairs at 3.49 Å and half at 4.28 Å", "energy_meV_per_magnetic_atom": -32}, {"order": "parallel spins", "energy_meV_per_magnetic_atom": 0}, {"order": "spins opposed in all of the Mn–Mn pairs at 3.49 Å and half at 4.28 Å", "energy_meV_per_magnetic_atom": 11.4}]}, "structure": {"cell": {"a": 4.192, "c": 3.596}, "sites": [["Zr", "1a", 0, 0, 0], ["Mn", "1c", 0.5, 0.5, 0], ["Ir", "2e", 0, 0.5, 0.5]], "relaxed_in": "r²SCAN", "starting_structure": "a calculated one from the Alexandria database"}, "ground_state": {"method": "r²SCAN", "program": "dft", "energy_above_hull_meV_per_atom": 0}, "notes_on_the_results": {"notes": ["By their coarse meshes of k-points, the list's energies can be several meV off.", "Spins are parallel out to 3.60 Å, and opposed in half of the Mn–Mn pairs at 4.19 Å and in half at 5.52 Å. The spins form alternating (100) layers, 4.2 Å apart.", "This is the lowest state found from 11 collinear starts. The list's distances and energies, per Mn, are from rougher runs with fewer k-points, on the structure relaxed from parallel spins. With the two compared states relaxed and with the full k-points, this state lies 122 meV per Mn below parallel spins. The list leaves out further states, from +7.4 up."]}}